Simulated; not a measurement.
{"formula": "Na2LaCeTi4O12", "space_group": "C2", "property": "magnetic ground state among collinear orders", "method": {"name": "r²SCAN+U (U = 1 eV on Ce and 1.4 eV on Ti)", "program": "dft", "known_error": "On oxides and halides of Ce and uranium we have tested it on only two measured magnets, which are too few to give its error."}, "notes": ["The moments are spins alone, and a site's is that within a sphere whose radius is about 0.4 of its atom's shortest bond.", "The electrons with a U may settle in several states, and this is the lowest that a search found in this cell. The moment on Ce is the spin alone, without the orbital moment, which opposes the spin and is usually larger.", "In our tests on UO₂, CeO₂ and CeF₃, the gap in r²SCAN+U was about 1 to 3 eV too narrow (against the measured gaps in Chen and Kaltsoyannis, J. Phys. Chem. C 126, 11426, 2022; Lukens et al., Chemical Science, 2023; and Itoh et al., Journal of Luminescence, 2009)."], "caution": "Some of these results are doubtful; see the notes after them.", "values": {"magnetic_order": "ferromagnetic", "kind_of_order_is_decided_in_this_method": false, "net_moment_μB_per_formula_unit": 1.0, "magnetisation_T": 0.051, "site_moments_μB": {"Ce": 0.9}, "list_of_orders": [{"order": "spins opposed in none of the Ce–Ce pairs at 5.45 Å, none at 5.46 Å and all at 9.45 Å", "energy_meV_per_magnetic_atom": -0.1}, {"order": "parallel spins", "energy_meV_per_magnetic_atom": 0}, {"order": "spins opposed in all of the Ce–Ce pairs at 5.45 Å, none at 5.46 Å and none at 9.45 Å", "energy_meV_per_magnetic_atom": 0.0}, {"order": "spins opposed in half of the Ce–Ce pairs at 5.45 Å, all at 5.46 Å and half at 9.45 Å", "energy_meV_per_magnetic_atom": 0.1}]}, "structure": {"cell": {"a": 9.425, "b": 5.464, "c": 9.463, "beta": 109.56}, "sites": [["Na", "4c", 0.2502, 0, 0.2487], ["La", "2a", 0, 0.5007, 0], ["Ce", "2b", 0, -0.0004, 0.5], ["Ti", "4c", 0.1257, 0.0009, 0.8744], ["Ti", "4c", 0.1267, 0.4992, 0.3764], ["O", "2a", 0, 0.9442, 0], ["O", "2b", 0, 0.4368, 0.5], ["O", "4c", 0, 0.28, 0.7789], ["O", "4c", -0.0002, 0.7803, 0.7191], ["O", "4c", 0.2492, 0.0568, 0.7487], ["O", "4c", 0.2497, 0.7199, 0.5293], ["O", "4c", 0.2494, 0.7234, 0.9725]], "relaxed_in": "r²SCAN+U (U = 1 eV on Ce and 1.4 eV on Ti)", "starting_structure": "a calculated one from the Materials Project"}, "ground_state": {"method": "r²SCAN+U", "program": "dft", "energy_above_hull_meV_per_atom": 14}, "notes_on_the_results": {"notes": ["By their coarse meshes of k-points, the list's energies can be several meV off.", "The lowest orders that were compared lie within 1 meV per magnetic atom of each other, so in this method the crystal would order only below about 10 K, if at all, unless other pairs of spins couple more strongly.", "The magnetic order is undecided, since the lowest states are too close to rank with confidence. One of them has opposed spins and no net moment, and the values are for another. The pairs that O bridges at over 140° are Ce–O–Ce at 5.45 Å (167°) and 5.46 Å (180°).", "No state is clearly lower than this one, of those found from six collinear starts. The list's distances and energies, per Ce, are from rougher runs with fewer k-points, on the structure relaxed from parallel spins. With the full k-points, and relaxed only where that promised a gain, the best other state lies 0.1 meV per Ce lower. That is so slight that parallel spins are shown by convention. In the rougher runs, an opposed order at +0.1 meV per Ce has a gap in r²SCAN+U that is 0.05 eV wider than parallel spins'. The list leaves out further states, from +0.1 up."]}}